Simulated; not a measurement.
{"step": "SiH3F* → SiH3* + F*", "face": "Mo(111)", "about": "Part of a network of reactions for the thermal atomic layer deposition of Mo on itself. The slab was cut from the crystal at rev-vdW-DF2's lattice (a = 3.149 Å), and is 9.7 Å thick, with its lowest 50% of atoms held. In rev-vdW-DF2 its surface energy is 8% above that of the lowest face that was tried, (110). In rev-vdW-DF2's tests of this slab with Cl, CO and an adatom, a finer k-mesh than the energies' moved an energy of adsorption by up to 0.03 eV (1.5%), a wider cell (where the site was the same) by 0.010 eV (0.6%), and more held layers by 0.06 eV (3.7%), where the percentages are of those energies' mean size.", "method": "Plane-wave PAW DFT in our DFT code. rev-vdW-DF2 made the structures and vibrations, from starts that learned potentials proposed, and r²SCAN+rVV10, optB88-vdW and RPBE are single points on those structures. optB88-vdW is close kin to rev-vdW-DF2, so their agreement shows little, and RPBE has no dispersion, so it binds large fragments too weakly. A star marks what is adsorbed. Each fragment is alone in its cell on a clean face, where a film that grows is crowded and rough. Energies are electronic, with no zero-point energy unless they say so. The slab is Mo84, with its lowest 42 atoms held, in a cell of 1.20 nm² by 25 Å, with a dipole correction. Its k-mesh is 2×2 shifted for structures and 3×3 shifted for energies, which are extrapolated from a Gaussian smearing of 0.2 eV. Each energy had a search for lower electronic states. rev-vdW-DF2's also tested for a magnet, and the other methods have spin only where it found one. Wavenumbers are with the slab held still, so by the reduced mass the stretch of a bond to one of its atoms is too low, by up to about half where that atom is much the lighter. Reactants and products are each at their lowest found, and apart, from runs that aren't among those timed here. For a metal complex that any cycle doses, a whole silane, H2, O2, O3 and N2O, that is only among the forms in which it lands from the gas. Free molecules and solids were relaxed in rev-vdW-DF2 too, in cells and meshes of their own, and each method has one cutoff for them and the slab. Atoms count as bonded within 1.22 times the sum of their covalent radii plus 0.1 Å, and hollows of different stacking aren't told apart.", "search": "The learned potential PET-MAD began 36 scans and 80 guesses with the bonds half made, and refined the lowest, which it also tried at 24 other places. Another learned potential climbed from 32 copies of the lowest tops. DFT tried 2 of the lowest paths, and a lower one may exist. Moves between sites and conformers are taken to be faster than the step. One calculator jumped between all these structures, which is the likely cause of any warning on its trajectory's energy.", "known_errors": ["Against 15 barriers of small molecules on Ru, Rh, Ir and NiAl, derived from measurements (three are those of functionals that match molecular beams, one of them RPBE), the mean absolute error was 0.41 eV (46% of the mean size) in rev-vdW-DF2, 0.50 (55%) in r²SCAN+rVV10, 0.35 (39%) in optB88-vdW and 0.16 (18%) in RPBE. On average rev-vdW-DF2 put the 7 from the gas 0.56 eV (77%) too low, the 5 splittings on the surface 0.29 eV (31%) too low and the 3 recombinations 0.28 eV (22%) too high. In rev-vdW-DF2, 29 differences between them of over 0.2 eV (0.87 on average) were 58% off, and 86% had the right sign. So rev-vdW-DF2 missed our pass mark (0.2 eV and 25%, with differences under 50% off and 85% right in sign). RPBE met it. Trends between faces are barely tested. No measured case had a halogen, a precursor or a large ligand, or was on Mo or a silicide.", "A random 162 steps were searched again on PET-MAD alone, about three times as hard and from another seed. In rev-vdW-DF2 its top was over 0.1 eV lower (about 14% of a typical barrier) in 24, and that much higher in 11. Only 10 of the lower ones were converged saddles that lead to the products, and those were at most 0.5 eV lower.", "As a test of the program alone, VASP made r²SCAN+rVV10 single points on the same structures for 1099 steps of smaller fragments without spin. Its barriers differed from our DFT code's by a mean 0.004 eV (0.6% of their mean size), and by at most 0.03."], "outcome": "The top is a saddle that was converged on DFT's forces, with a negative curvature along its mode. DFT relaxations from its two sides gave the structures before and after it. Those could stop at 0.05 eV/Å, so either may be a shelf and no true minimum. It's the highest point of a path of several stages, not all of which DFT followed. The reactants are still whole on both sides of this saddle, so it only changes how they're bound. A further search went on from there towards the products, and its top lies 0.18 eV lower in rev-vdW-DF2, though that is no converged saddle.", "top_above_the_reactants_eV": {"rev-vdW-DF2": 0.13, "r²SCAN+rVV10": 0.13, "optB88-vdW": 0.1, "RPBE": 0.16, "range": "0.06 eV, 46% of their mean size (0.03 eV without RPBE)"}, "top_above_the_free_molecule_eV": {"rev-vdW-DF2": -1.35, "r²SCAN+rVV10": -1.6, "optB88-vdW": -1.3, "RPBE": -0.75, "range": "0.85 eV, 68% of their mean size (0.30 eV without RPBE)", "signs": "agree"}, "reaction_energy_eV": {"rev-vdW-DF2": -1.49, "r²SCAN+rVV10": -1.65, "optB88-vdW": -1.38, "RPBE": -1.5, "range": "0.27 eV, 18% of their mean size (0.27 eV without RPBE)", "signs": "agree"}, "rates": {"about": "By transition-state theory, at kT/h over the highest in free energy of the top and the two sides, with no tunnelling, diffusion or count of equivalent paths. Where two fragments meet, a constant is per site, and is to be multiplied by both coverages. The adsorbate's atoms vibrate harmonically on a rigid slab, with imaginary modes and those under 50 cm⁻¹ raised to that, which understates the entropy of what is loosely bound.", "°C": [200, 300, 400], "forward": {"rev-vdW-DF2_zero_point_change_to_the_top_eV": -0.03, "rev-vdW-DF2_prefactor_over_the_top_at_300_°C_per_s": "1.0e+13", "log10_rate_constant_per_s": {"rev-vdW-DF2": [11.9, 12.2, 12.3], "r²SCAN+rVV10": [11.9, 12.1, 12.3], "optB88-vdW": [12.2, 12.4, 12.6], "RPBE": [11.5, 11.8, 12.1], "range": [0.7, 0.6, 0.5], "range_without_RPBE": [0.3, 0.3, 0.3]}}, "backward": {"rev-vdW-DF2_zero_point_change_to_the_top_eV": -0.04, "rev-vdW-DF2_prefactor_over_the_top_at_300_°C_per_s": "2.2e+13", "log10_rate_constant_per_s": {"rev-vdW-DF2": [-3.6, -0.6, 1.5], "r²SCAN+rVV10": [-5.3, -2.0, 0.4], "optB88-vdW": [-2.1, 0.7, 2.6], "RPBE": [-4.1, -1.0, 1.2], "range": [3.2, 2.7, 2.2], "range_without_RPBE": [3.2, 2.7, 2.2]}}, "from_the_gas": {"about": "Of an ideal gas that is trapped at every collision, and then either leaves or takes this step, on 15 sites a nm².", "collisions_per_site_and_s_at_10_Pa": [11000.0, 10000.0, 9600.0], "log10_chance_per_collision": {"rev-vdW-DF2": [0.0, 0.0, 0.0], "r²SCAN+rVV10": [0.0, 0.0, 0.0], "optB88-vdW": [0.0, 0.0, 0.0], "RPBE": [0.0, 0.0, 0.0], "range": [0.0, 0.0, 0.0], "range_without_RPBE": [0.0, 0.0, 0.0]}}}, "in_rev-vdW-DF2": {"apart": {"SiH3F*": "Si to 4 Mo; H to 1 Mo (×3)", "F*": "F to 1 Mo", "SiH3*": "Si to 7 Mo; H to 1 Mo (×3)"}, "along_the_path": {"before": {"eV_against_the_top_on_the_structures_mesh": -0.11, "parting_F1–Si2_Å": 1.71, "bonded": "F to 1 Mo; Si to 3 Mo; H to 1 Mo (×2)"}, "top": {"eV_against_the_top_on_the_structures_mesh": 0.0, "parting_F1–Si2_Å": 1.77, "bonded": "F to 1 Mo; Si to 3 Mo; H to 1 Mo (×2)"}, "after": {"eV_against_the_top_on_the_structures_mesh": -0.18, "parting_F1–Si2_Å": 1.91, "bonded": "F to 1 Mo; Si to 3 Mo; H to 1 Mo (×2)"}}, "at_the_top": {"bonds_to_the_slab_Å": {"F1–Mo(s)": [2.26], "Si2–Mo(s)": [2.51, 2.9, 2.97], "H4–Mo(s)": [1.86], "H5–Mo(s)": [1.83]}, "own_bonds_Å": {"F1–Si2": 1.77, "Si2–H3": 1.49, "Si2–H4": 1.74, "Si2–H5": 1.83}, "bader_charge_e": -0.78, "bader_charges_e": {"F1": -0.85, "Si2": 1.72, "H3": -0.62, "H4": -0.54, "H5": -0.48}, "work_function_eV": {"clean": 4.27, "with_it": 4.54}, "d_band_centre_of_the_bonded_atoms_when_clean_eV": -0.12, "largest_move_of_a_slab_atom_Å": 0.11, "wavenumbers_cm-1": "298i 68 102 163 218 258 334 474 582 766 843 1005 1482 1551 2112", "structure_Å": "F1 0.00 0.00 2.06; Si2 -0.54 1.65 1.73; H3 -0.60 1.99 3.18; H4 -2.27 1.66 1.83; H5 0.69 3.01 1.80; Mo(s) 0.45 -1.00 0.08; Mo(s) -0.39 1.44 -0.77; Mo(s) -2.93 1.90 0.11; Mo(s) 1.28 3.36 0.11"}}, "doubts": ["Some of these results are doubtful; see the notes after them."], "notes_on_the_results": {"doubts": ["On PET-MAD the molecule broke as it landed in 35 of 40 tries, so it probably also has a faster way to split than this one."]}, "run_times": ["a search for a fragment's poses with the learned potential PET-MAD (89 atoms): 538 s on 16 vCPUs (Intel Xeon).", "a search for a step's saddles with the learned potential PET-MAD, 2 runs (89 atoms): 1,725 to 3,597 s each on 16 vCPUs (Intel Xeon).", "rev-vdW-DF2 search for a saddle and its ends in our DFT code, with the learned potential PET-MAD choosing the steps, 3 runs (89 atoms): 326 to 893 s each on 16 vCPUs (AMD EPYC).", "rev-vdW-DF2 relaxation of a slab in our DFT code (84 atoms): 71 s on 16 vCPUs (Intel Xeon).", "rev-vdW-DF2 single point on a slab in our DFT code, with a search for lower electronic states, 3 runs (84 to 89 atoms): 55 to 929 s each on 16 vCPUs (AMD EPYC, Intel Xeon).", "r²SCAN+rVV10 single point on a slab in our DFT code, with a search for lower electronic states, 2 runs (84 to 89 atoms): 183 to 383 s each on 16 vCPUs (AMD EPYC, Intel Xeon).", "optB88-vdW single point on a slab in our DFT code, with a search for lower electronic states, 2 runs (84 to 89 atoms): 81 to 109 s each on 16 vCPUs (Intel Xeon).", "RPBE single point on a slab in our DFT code, with a search for lower electronic states, 2 runs (84 to 89 atoms): 64 to 168 s each on 16 vCPUs (AMD EPYC, Intel Xeon).", "searches for saddles and their ends with a learned potential, and not DFT (89 atoms): 29 s on one shared H100.", "rev-vdW-DF2 force constants of an adsorbate by finite differences in our DFT code (89 atoms): 864 s on 16 vCPUs (AMD EPYC)."]}